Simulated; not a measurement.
{"formula": "Yb(IO3)3·2H2O", "space_group": "P-1", "property": "refractive index and optical absorption", "method": {"name": "r²SCAN+rVV10 by independent particles, moved to HSE06's gap, without excitons, local fields, phonons or spin–orbit coupling", "program": "dft", "known_error": "We have no test on compounds of ytterbium, and in our tests on 54 other crystals with direct gaps over 1.2 eV, it missed the refractive index measured below the gap by 3% on average."}, "notes": ["Spin–orbit coupling, which is left out, splits a partly filled f shell, and may change the gap and this spectrum markedly.", "The onsets share the error of HSE06's gap. We have no test on such magnets, and in our tests on 44 magnetic insulators of 3d metals HSE06 missed the measured gap by 0.7 eV on average.", "Coordinates of k are in the reciprocal axes of the conventional cell.", "The remaining notes are on the crystal's structure and ground state.", "r²SCAN binds trivalent Yb too weakly, by about 0.6 eV for each Yb atom beyond its usual error, and divalent YbCl₂ by 0.4, in our tests against measurement. It also puts Yb's filled 4f levels too high, which narrows the gap of a compound of divalent Yb or closes it.", "Beside the open 4f shell of trivalent Ce, Eu or Yb, the gap in r²SCAN+rVV10 usually opens at the 4f levels, and was 4 to 8 times too narrow in our tests on five oxides.", "With spin–orbit coupling a gap in r²SCAN+rVV10 is usually too narrow, so it needn't be nearer the real one than the gap without.", "r²SCAN+rVV10 can choose the wrong magnetic order, or give one to a crystal that really has none."], "caution": "Some of these results are doubtful; see the notes after them.", "values": {"refractive_index_at_long_wavelengths": 1.81, "electronic_permittivity": 3.28, "refractive_index_at_589_nm": 1.83, "refractive_index_at_589_nm_by_polarisation": {"at 13° from b": 1.81, "at 41° from a": 1.83, "at 9° from c": 1.86}, "birefringence_at_long_wavelengths": 0.041, "birefringence_at_589_nm": 0.044, "abbe_number": 54, "onset_of_direct_absorption_at_1_per_μm_eV": 4.45, "onset_above_band_gap_eV": 0.03, "onset_of_direct_absorption_at_10_per_μm_eV": 7.76, "direct_absorption_at_589_nm_per_μm": 0, "efficiency_of_an_ideal_solar_cell_0.5_μm_thick_by_direct_absorption_percent": 0.0}, "structure": {"cell": {"a": 6.934, "b": 7.086, "c": 10.423, "alpha": 94.25, "beta": 104.67, "gamma": 109.5}, "sites": [["Yb", "2i", 0.109, 0.413, 0.2886], ["H", "2i", 0.1218, 0.256, 0.9004], ["H", "2i", 0.1968, 0.0721, 0.8918], ["H", "2i", 0.1777, 0.0287, 0.3133], ["H", "2i", 0.2882, 0.0943, 0.202], ["I", "2i", 0.2794, 0.725, 0.0384], ["I", "2i", 0.2804, 0.3554, 0.6655], ["I", "2i", 0.3117, 0.8489, 0.5706], ["O", "2i", 0.0819, 0.628, 0.1288], ["O", "2i", 0.0883, 0.8546, 0.6302], ["O", "2i", 0.1026, 0.804, 0.9114], ["O", "2i", 0.1478, 0.7354, 0.3965], ["O", "2i", 0.226, 0.1411, 0.2671], ["O", "2i", 0.2271, 0.5629, 0.7479], ["O", "2i", 0.2434, 0.2194, 0.8937], ["O", "2i", 0.2894, 0.468, 0.5138], ["O", "2i", 0.3905, 0.1114, 0.5408], ["O", "2i", 0.4386, 0.9702, 0.1417], ["O", "2i", 0.4336, 0.5476, 0.2455]], "relaxed_in": "r²SCAN+rVV10", "starting_structure": "a measured one from the Crystallography Open Database"}, "ground_state": {"method": "r²SCAN+rVV10", "program": "dft", "energy_above_hull_meV_per_atom": 0, "magnetic_order": "ferromagnetic", "kind_of_order_is_decided_in_this_method": false}, "notes_on_the_results": {"notes": ["The shift to HSE06's gap, of 3.46 eV, is probably set by d or f levels. It would then be false for the other transitions, and this spectrum far from the real one.", "Every transition is moved up by 3.46 eV, which makes the least direct gap 4.44 eV, as in HSE06. That is also its band gap, to within 0.02 eV.", "The transition across r²SCAN+rVV10's least direct gap, at a point near k = (0.42, 0.31, −0.27), is forbidden or nearly so: its Kane energy 2|p|²/m is under 0.01 eV. No transition at that point up to 3.0 eV higher has a mean Kane energy of 1 eV.", "Some polarisation reaches 1 per μm at 4.44 eV, and at 4.52 eV all of them do, a spread of 0.08 eV. The first polarisation lies at 53° from a and the last at 39° from c, 86° apart.", "Up to 11 eV, the mean ε₂, smoothed by 0.1 eV, has peaks of 0.29 at 5.2 eV and 4.8 at 8.9 eV.", "The shift exceeds the gap that it corrects, so the strength of the absorption near the edge is uncertain. Where that absorption is strong, the index is uncertain too, even at long wavelengths. In a magnet one shift for all transitions is crude, and those within an ion's own shell, which colour many such crystals, are missing. Local fields would lower the index and the absorption most for light polarised perpendicular to its layers. In our tests on four layered semiconductors, that index less the one within the layers was 0.2 to 0.6 too high, so a large birefringence may be half the real one, and a small one many times too small or of the wrong sign. If p, d or f levels of I form a band edge, spin–orbit coupling mixes them, which can brighten a weak or forbidden transition, though not one that parity forbids, and can shrink the spread between polarisations. r²SCAN+rVV10 misplaces the f levels of Yb, so the transitions from or to them are unreliable.", "The remaining notes are on the crystal's structure and ground state.", "The magnetic order is undecided, since the lowest states are too close to rank with confidence.", "The ground state's band edges weren't searched for again with spin–orbit coupling, so its gap with that may be too wide."]}, "run_times": {"this_property": ["HSE06 single point with band energies (38 atoms, 18 k-points, bands at 10 k-points, spin-polarised): 41 min on 16 vCPUs (AMD EPYC).", "r²SCAN+rVV10 single point with independent-particle optics, 2 runs (38 atoms, 90 k-points, spin-polarised): 7.5 min (1 k-point for the optics, 58 empty bands) and 29 min (114 empty bands, k·p interpolation between the k-points) on 16 vCPUs (AMD EPYC).", "Together these used 21 vCPU-hours."]}}